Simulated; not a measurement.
{"formula": "Ca2Ga0.214Al1.786O5", "space_group": "Ima2", "property": "random alloy", "of": {"alloy": "Ca2(Ga1-xAlx)2O5", "x": 0.893}, "method": {"name": "r²SCAN on a special quasirandom cell of 126 atoms, at 0 K and without the entropy of mixing; the gap is HSE06's without spin–orbit coupling, self-consistent on one k-point, plus what a dense mesh adds in the end members, and with degenerate band edges averaged", "program": "The DFT code, and icet 4.0 for the arrangement", "known_error": "In our tests on crystals other than halides to which it gave 4 to 6 eV, HSE06 missed 14 measured band gaps by 0.4 eV on average, nearly always too narrow, and 28 edges of absorption by as much, either way."}, "notes": ["In our tests two codes' mixing energies differed by up to 1.3 meV per atom, which here would be 0.06 eV in the interaction parameter.", "The cell holds only 3 Ga atoms, so it is a rough stand-in for a random alloy, above all for the bowing.", "The distances are means over each shared site's 4 or 6 nearest atoms.", "Ga could take 2 kinds of site, and which it prefers wasn't sought.", "The formation energy is relative to fcc Ca, fcc Al, α-Ga and O₂ molecules."], "caution": "Some of these results are doubtful; see the notes after them.", "structure": {"cell": {"a": 14.385, "b": 5.428, "c": 5.243}, "sites": [["Ca", "8c", 0.1074, 0.0252, 0], [{"Ga": 0.107, "Al": 0.893}, "4a", 0, 0, 0.4931], [{"Ga": 0.107, "Al": 0.893}, "4b", 0.25, 0.5743, 0.042], ["O", "4b", 0.25, 0.6364, 0.3789], ["O", "8c", 0.0109, 0.7475, 0.2443], ["O", "8c", 0.1415, 0.0581, 0.4773]], "relaxed_in": "r²SCAN", "starting_structure": "one between the relaxed Ca2Ga2O5 and Ca2Al2O5, both begun in the structure of Ca2Ga2O5, which is a calculated one from the Materials Project"}, "values": {"band_gap_eV": 5.17, "band_gap_with_spin_orbit_eV": 5.17, "gap_type": null, "valence_top_at": "Γ", "conduction_bottom_at": "Γ", "bowing_at_this_x_eV": -0.05, "end_members_gaps_in_this_structure_eV": {"Ca2Ga2O5": 4.02, "Ca2Al2O5": 5.3}, "mixing_energy_meV_per_atom": 1.2, "interaction_parameter_eV_per_shared_site": 0.059, "formation_energy_eV_per_atom": -3.234, "density_g_per_cm3": 3.62, "volume_Å3_per_atom": 11.37, "volume_above_vegards_law_percent": 0.1, "mean_nearest_neighbour_distances_Å": {"Ga–O": 1.96, "Al–O": 1.87}}, "ground_state": {"method": "r²SCAN", "program": "dft", "energy_above_hull_meV_per_atom": 3}, "notes_on_the_results": {"notes": ["The direct and indirect gaps are too close to tell which is the smaller.", "The structure is the supercell's average, in Ca2Ga2O5's symmetry, and the atoms lie up to 0.11 Å from its sites. A learned potential took the relaxation's first steps, and DFT finished it."]}, "run_times": {"this_property": ["r²SCAN single point, 2 runs (18 atoms): 25 s (48 k-points, spin-polarised) and 25 s (200 k-points) on 4 vCPUs (AMD EPYC).", "r²SCAN relaxation (18 atoms, 48 k-points, 5 steps): 21 s on 4 vCPUs (AMD EPYC).", "r²SCAN single point with band energies (18 atoms, 48 k-points, bands at 62 k-points): 15 s on 16 vCPUs (AMD EPYC).", "r²SCAN single point with band energies (18 atoms, 48 k-points, bands at 4 k-points): 12 s on 4 vCPUs (AMD EPYC).", "The learned potential PET-MAD, first guess at the structure, which DFT may not use (18 atoms): 16 s on 4 vCPUs (Intel Xeon).", "r²SCAN single point, 4 runs (18 atoms): from 23 s (56 k-points) to 28 s (72 k-points, spin-polarised) on 4 vCPUs (Intel Xeon), summing to 1.8 min.", "r²SCAN relaxation, 2 runs (4 steps): 10 s (18 atoms, 72 k-points) and 2.1 min (126 atoms, 2×2×2 k-mesh) on 16 vCPUs (Intel Xeon).", "r²SCAN single point with band energies, 2 runs: 16 s (18 atoms, 72 k-points, bands at 78 k-points) and 33 s (126 atoms, 1 k-point, bands at 2 k-points) on 16 vCPUs (Intel Xeon).", "r²SCAN single point with band energies, 3 runs (18 atoms): from 10 s (7 k-points, bands at 2 k-points) to 21 s (72 k-points, bands at 15 k-points) on 4 vCPUs (Intel Xeon), summing to 41 s.", "The learned potential PET-MAD, relaxations of the shaken end members, with the choice of their supercell (126 atoms): 68 s on 4 vCPUs (AMD EPYC).", "HSE06 single point with band energies, 4 runs (18 atoms, bands at 2 k-points): from 17 s (32 k-points) to 32 s (7 k-points) on 16 vCPUs (Intel Xeon), summing to 1.8 min.", "icet and the learned potential PET-MAD, search for a special quasirandom structure, and its relaxation to start DFT from (126 atoms): 67 s on 4 vCPUs (AMD EPYC).", "r²SCAN+SOC single point with band energies, 2 runs (18 atoms, 7 k-points, bands at 2 k-points): 25 to 30 s each on 4 vCPUs (Intel Xeon).", "HSE06 single point with unfolded bands (126 atoms, 1 k-point, bands at 2 k-points): 22 min on 16 vCPUs (Intel Xeon).", "Together these used 7.8 vCPU-hours.", "Its runs, timed or not, include those on its pure end members."]}}